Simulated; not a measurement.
{"formula": "Ba2TeSe2", "space_group": "I4/mmm", "property": "point defect", "of": {"defect": "S on Se's site"}, "method": {"name": "r²SCAN+rVV10 supercell at one k-point, searched from several starting structures in PBEsol, corrected for its size, and set against HSE06's band edges", "program": "VASP 6.6.1, with our DFT code for the band edges and the permittivity, and pydefect 0.10.1 for the correction"}, "notes": ["Charges from +2 to −2 were calculated, in a supercell of 50 atoms whose images lie 11.0 Å apart. There, at one mean-value k-point, away from Γ, VASP relaxed 18 defect structures with PBEsol, and then, with r²SCAN+rVV10, the best at each charge that the defect held. A relaxation stops, often at its first step in the second functional, once it is predicted to gain under 4 meV more in the first or 8 meV in the second, and that gain is counted. One that runs out of steps may have up to 50 meV left. The size correction (after Kumagai and Oba) uses a static permittivity of 12 to 27 by axis.", "An electron that might trap itself beside it wasn't sought. Only the nearest neighbours are listed, so longer bonds may be left out.", "The remaining notes are on the crystal's structure and ground state.", "The gap in r²SCAN+rVV10 is typically 20 to 30% too narrow, by our tests."], "caution": "Some of these results are doubtful; see the notes after them.", "values": {"host_band_gap_eV": 1.97, "stable_charges": [0], "further_charges_may_be_stable": true, "transition_levels": [], "formation_energy_with_fermi_level_at_valence_band_top_eV": {"+2": 0.87, "0": 0.08}, "formation_energy_with_fermi_level_in_mid_gap_eV": 0.08, "growth_for_these_energies": {"favours_the_defect": "most", "chemical_potentials_from_elements_at_0_K_eV": {"S": -0.29, "Se": -0.19}, "in_equilibrium_with": ["the phases into which the crystal would decompose, in its place", "solid BaSe from the Materials Project", "solid BaS from the Materials Project"]}}, "structure": {"cell": {"a": 4.527, "c": 16.624}, "sites": [["Ba", "4e", 0, 0, 0.3676], ["Te", "2a", 0, 0, 0], ["Se", "4e", 0, 0, 0.1709]], "relaxed_in": "r²SCAN+rVV10", "starting_structure": "a calculated one from the Alexandria database"}, "ground_state": {"method": "r²SCAN+rVV10", "program": "our DFT code", "energy_above_hull_meV_per_atom": 30, "magnetic_order": "none"}, "notes_on_the_results": {"notes": ["Aligned by the mean electrostatic potential, HSE06's valence-band top lies 0.29 eV below r²SCAN+rVV10's, and its conduction-band bottom 0.19 eV above r²SCAN+rVV10's, whose gap is 1.49 eV with the supercell's settings. These values leave out spin–orbit coupling, which narrows the ground state's gap by 0.09 eV. Unless it is said below, a deep level stays put while those edges move, so its depth changes by that edge's shift.", "No positive state was found to be stable in the gap (though the crossing (+2/0) lies only 0.39 eV inside the valence band).", "At a charge of 0, it has 1 Te at 2.74 Å and 5 Ba at 3.20 Å, where Se had 1 Te at 2.84 Å and 5 Ba at 3.27 Å. At a charge of −2, it has 5 Ba at 2.89 to 3.18 Å and 1 Te at 3.39 Å, where Se had 1 Te at 2.84 Å and 5 Ba at 3.27 Å, and lies 0.6 Å off the site.", "At a charge of +2 it or the atoms near it can rearrange, but the best such structure that was found misses being stable by 0.79 eV where it comes nearest: it has 1 Se at 2.30 Å and 4 Ba at 3.15 to 3.36 Å, where Se had 1 Te at 2.84 Å and 5 Ba at 3.27 Å (of which 1 Ba is now 4.00 Å away and 1 Te is now 3.27 Å away), and lies 1.0 Å off the site, and one Se atom has moved 0.9 Å towards the defect's site.", "These energies put the crystal 30 meV per atom above its competing phases of other formulas, so it is taken as level with them, which narrows the chemical potentials' range or fixes them.", "The following capture's numbers are only for information, and aren't settled, since the energy of one of its two charges isn't. At a charge of −2 the defect can capture a hole from the valence-band top, which frees 1.76 eV. The atoms then move, by 5.5 amu^½ Å in mass-weighted distance, and give 0.68 eV to phonons, so the emission peaks at 1.09 eV. Of that relaxation, 0.12 eV is the correction for the cell's size, mostly for the ions' polarisation beyond it. The motion and its forces are only those within the cell. By the forces that set off that motion, the phonons' mean energy is 18 meV, and so the Huang–Rhys factor is 39. That makes the band 0.26 eV wide at half its height in the cold, and 0.45 eV at 300 K. The two states' parabolas cross 0.44 eV up, which is the classical barrier to capture without light. Any error in HSE06's gap passes into these energies. This capture is at the level (−1/−2), 1.76 eV above the valence-band top and 0.20 eV below the conduction-band bottom. That isn't among the levels above, since the state at a charge of −1 misses being stable by 0.05 eV where it comes nearest. In that state, with one unpaired electron and 69% of the atoms' spin on one Te and one Se, it has 5 Ba at 3.00 to 3.19 Å and 1 Te at 3.12 Å, where Se had 1 Te at 2.84 Å and 5 Ba at 3.27 Å, and lies 0.3 Å off the site.", "At a charge of −2, but for the move of the conduction-band bottom to HSE06's, electrons are bound hardly more deeply than in the perfect crystal, if at all, and may lie on the host. So that charge isn't counted. Whether a charge more negative than 0 is stable isn't known, since that turns on an energy that this method can't give.", "These numbers aren't settled, and are only for information. With the Fermi level at the valence-band top, the formation energy came out at 1.93 eV at a charge of −1 and 3.70 eV at −2. Counted from the valence-band top, the runs put the level (0/−2) at 1.81 eV."], "on_the_method": {"known_error": "This sort of defect wasn't checked systematically, but donors' levels deeper than 0.1 eV were 0.4 eV from measured ones on average, and anion vacancies' 0.6 eV; formation energies were 0.5 eV off for Schottky and Frenkel pairs, nearly all in halides, and a like calculation of neutral oxygen vacancies was 0.8 eV off."}}, "run_times": {"this_property": ["Our DFT code, r²SCAN single point, 2 runs (5 atoms): 6 s (75 k-points) and 6 s (243 k-points) on 4 vCPUs (AMD EPYC).", "Our DFT code, r²SCAN single point with band energies, 3 runs (5 atoms, 75 k-points): from 7 s (bands at 16 k-points) to 11 s (bands at 56 k-points) on 4 vCPUs (AMD EPYC), summing to 25 s.", "Our DFT code, HSE06 single point with band energies (5 atoms, 75 k-points, bands at 5 k-points): 60 s on 16 vCPUs (Intel Xeon).", "Our DFT code, r²SCAN single point with band energies (5 atoms, 147 k-points, bands at 4 k-points): 6 s on 4 vCPUs (Intel Xeon).", "Our DFT code, r²SCAN DFPT Γ-point phonons, permittivity and Born charges with their ground state (5 atoms, 100 k-points, 600-point k-mesh for the density and further k-points of its own for the field's response): 98 s on 4 vCPUs (Intel Xeon).", "pydefect, finite-size charge corrections, 27 runs: 2 to 8 s each on 4 vCPUs (AMD EPYC), summing to 86 s.", "Its runs, timed or not, include those on the perfect crystal, and any on an element, but not those behind its hull of competing phases."]}}